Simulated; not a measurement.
{"formula": "Li4TeS", "space_group": "P4/mmm", "property": "refractive index and optical absorption", "method": {"name": "r²SCAN by independent particles, moved to HSE06's gap, without excitons, local fields, phonons or spin–orbit coupling", "program": "dft", "known_error": "In our tests on 54 crystals with direct gaps over 1.2 eV, it missed the refractive index measured below the gap by 3% on average, while Abbe numbers were about a quarter too high, and absorption near the edge was often only half the measured."}, "notes": ["If p, d or f levels of Te form a band edge, spin–orbit coupling mixes them, which can brighten a weak or forbidden transition, though not one that parity forbids, and can shrink the spread between polarisations.", "The onsets share the error of HSE06's gap. In our tests on 150 semiconductors to which it gave 1 to 4 eV, HSE06 missed the measured gap by 0.3 eV on average, and was up to about 1 eV too narrow in ionic ones.", "The remaining notes are on the crystal's structure and ground state.", "The gap in r²SCAN is typically 20 to 30% too narrow, by our tests.", "With spin–orbit coupling a gap in r²SCAN is usually too narrow, so it needn't be nearer the real one than the gap without."], "caution": "Some of these results are doubtful; see the notes after them.", "structure": {"cell": {"a": 4.295, "c": 6.191}, "sites": [["Li", "4i", 0, 0.5, 0.2735], ["Te", "1a", 0, 0, 0], ["S", "1d", 0.5, 0.5, 0.5]], "relaxed_in": "r²SCAN", "starting_structure": "a calculated one from the Alexandria database"}, "values": {"refractive_index_at_long_wavelengths": 2.08, "electronic_permittivity": 4.32, "refractive_index_at_589_nm": 2.16, "refractive_index_at_589_nm_by_polarisation": {"across c": 2.15, "along c": 2.18}, "birefringence_at_long_wavelengths": 0.026, "birefringence_at_589_nm": 0.033, "abbe_number": 19, "onset_of_direct_absorption_at_1_per_μm_eV": 3.96, "onset_above_band_gap_eV": 0.89, "onset_of_direct_absorption_at_10_per_μm_eV": 4.92, "direct_absorption_at_589_nm_per_μm": 0, "efficiency_of_an_ideal_solar_cell_0.5_μm_thick_by_direct_absorption_percent": 0.6}, "ground_state": {"method": "r²SCAN", "program": "dft", "energy_above_hull_meV_per_atom": 45, "magnetic_order": "none"}, "notes_on_the_results": {"notes": ["Every transition is moved up by 0.31 eV, which makes the least direct gap 3.08 eV, as in HSE06. That is also its band gap.", "The transition across r²SCAN's least direct gap, at Γ, is forbidden or nearly so: its Kane energy 2|p|²/m is under 0.01 eV. The first transition at that point whose mean Kane energy is 1 eV or more lies 1.59 eV higher.", "Direct absorption that is under 1 per μm, but can still matter in a thick piece, begins at the least direct gap of 3.08 eV.", "Some polarisation reaches 1 per μm at 3.51 eV, and at 4.64 eV all of them do, a spread of 1.13 eV. By axis, it is first reached at 4.64 eV across c and 3.51 eV along c.", "Up to 10 eV, the mean ε₂, smoothed by 0.1 eV, has a peak of 13 at 6.5 eV.", "Sunlight (AM1.5G) offers 1.5 mA/cm² above the band gap of 3.08 eV, of which a film 500 nm thick on a mirror, with no reflection at its front, absorbs 0.2. With only the radiative loss of a perfect absorber with that gap, a film's efficiency would be 0.6%.", "Spin–orbit coupling, which is left out, narrows the least direct gap by 0.24 eV, and may move the onsets by as much."]}, "run_times": {"this_property": ["HSE06 single point with band energies (6 atoms, 72 k-points, bands at 3 k-points): 5 s on 16 vCPUs (Intel Xeon).", "r²SCAN single point with independent-particle optics (6 atoms, 150 k-points, 75-point k-mesh for the optics, 40 bands, k·p interpolation between the k-points): 20 s on 4 vCPUs (Intel Xeon).", "r²SCAN single point with independent-particle optics (6 atoms, 150 k-points, 1 k-point for the optics, 12 empty bands): 6 s on 4 vCPUs (Intel Xeon).", "Together these used 3.1 vCPU-minutes."]}}